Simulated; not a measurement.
{"formula": "Zn3TeSe2", "space_group": "Cc", "property": "point defect", "of": {"defect": "Se on Te's site"}, "method": {"name": "HSE06 supercell at one k-point, with the atoms held where r²SCAN+rVV10 left them after a search in PBEsol, and corrected for its size", "program": "VASP 6.6.1, with our DFT code for the band gap and the permittivities, and pydefect 0.10.1 for the correction", "known_error": "This sort of defect wasn't checked systematically, but donors' levels deeper than 0.1 eV were 0.3 eV from measured ones on average, and anion vacancies' 0.5 eV."}, "notes": ["Charges from +2 to −2 were calculated, in a supercell of 48 atoms whose images lie 10.8 Å apart. There, at one mean-value k-point, away from Γ, VASP relaxed 15 defect structures with PBEsol, and then, with r²SCAN+rVV10, the best at each charge that the defect held. A relaxation stops, often at its first step in the second functional, once it is predicted to gain under 4 meV more in the first or 8 meV in the second, and that gain is counted. One that runs out of steps may have up to 50 meV left. The size correction (after Kumagai and Oba) uses a static permittivity of 9.8.", "An electron that might trap itself beside it wasn't sought. Only the nearest neighbours are listed, so longer bonds may be left out.", "The remaining notes are on the crystal's structure and ground state.", "The gap in r²SCAN+rVV10 is typically 20 to 30% too narrow, by our tests.", "With spin–orbit coupling a gap in r²SCAN+rVV10 is usually too narrow, so it needn't be nearer the real one than the gap without."], "values": {"host_band_gap_eV": 2.27, "stable_charges": [0], "transition_levels": []}, "structure": {"cell": {"a": 7.088, "b": 12.278, "c": 7.086, "beta": 109.43}, "sites": [["Zn", "4a", 0, 0.0824, 0], ["Zn", "4a", 0.0215, 0.2409, 0.5016], ["Zn", "4a", 0.0264, 0.4066, 0.0202], ["Te", "4a", 0.3911, 0.0853, 0.1315], ["Se", "4a", 0.39, 0.2541, 0.6326], ["Se", "4a", 0.3912, 0.4172, 0.1319]], "relaxed_in": "r²SCAN+rVV10", "starting_structure": "a calculated one from the Alexandria database"}, "ground_state": {"method": "r²SCAN+rVV10", "program": "our DFT code", "energy_above_hull_meV_per_atom": 14, "magnetic_order": "none"}, "notes_on_the_results": {"notes": ["VASP then ran HSE06 on one of the defect's structures and on the perfect cell, with the atoms held. Those are the states that were stable in r²SCAN or might become so, and the hybrid hasn't tested any other charge. The valence-band top is the perfect cell's highest level, moved by r²SCAN's step from its k-point to the true top, and the gap of 2.3 eV is HSE06's by our DFT code. These values leave out spin–orbit coupling, which narrows the ground state's gap by 0.16 eV.", "The defect is neutral at every Fermi level, with no level found in the gap. No positive state was found to be stable in the gap. No negative state was found to be stable in the gap.", "Counting from the valence-band top, the study from r²SCAN+rVV10's energies, in the same gap, has no level in the gap.", "At a charge of 0, it has 4 Zn at 2.48 Å, where Te had 4 Zn at 2.61 Å."]}, "run_times": {"this_property": ["Our DFT code, r²SCAN single point (12 atoms, 36 k-points): 19 s on 4 vCPUs (Intel Xeon Platinum 8259CL).", "Our DFT code, r²SCAN single point (12 atoms, 135 k-points): 13 s on 16 vCPUs (Intel Xeon).", "Our DFT code, r²SCAN single point with band energies (12 atoms, 36 k-points, bands at 64 k-points): 9 s on 16 vCPUs (AMD EPYC).", "Our DFT code, r²SCAN single point with band energies, 2 runs (12 atoms): 10 s (36 k-points, bands at 5 k-points) and 36 s (4×4×4 k-mesh, bands at 4 k-points) on 4 vCPUs.", "Our DFT code, HSE06 single point (12 atoms, 36 k-points): 76 s on 16 vCPUs (AMD EPYC).", "Our DFT code, r²SCAN DFPT Γ-point phonons, permittivity and Born charges with their ground state (12 atoms, 60 k-points, 6×6×6 k-mesh for the density and further k-points of its own for the field's response): 10 s on one H100 GPU.", "pydefect, finite-size charge corrections, 12 runs: 2 s each on 4 vCPUs (AMD EPYC), summing to 24 s.", "Its runs, timed or not, include those on the perfect crystal, and the semilocal search for the defect's structures."]}}